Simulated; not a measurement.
{"formula": "Eu2IrGa3", "space_group": "P6_3/mmc", "property": "plasma frequency and Fermi velocity", "method": {"name": "r²SCAN", "program": "The DFT code and BoltzTraP2 26.3.1", "known_error": "In our tests on 28 metals, its plasma frequencies missed the measured ones by 13% in the median and were mostly too high, most of all in the magnets Fe and FeSn, at 1.7 and 2.6 times the measured."}, "notes": ["BoltzTraP2 interpolated the bands from 540 irreducible k-points. The sums over the Fermi surface are at 300 K, without spin–orbit coupling, averaged over magnetic domains. The plasma frequency is Drude's, unscreened. All electrons are taken to have one mean free path λ, which isn't calculated. Correlations that make electrons heavier are left out.", "These are the figures of the magnetic order that is given, and can change much with that order.", "The remaining notes are on the crystal's structure and ground state.", "r²SCAN puts Eu's filled 4f levels too high, which narrows the gap of a compound of divalent Eu or closes it, and its volume can be 5% too small.", "r²SCAN can choose the wrong magnetic order in a metal."], "caution": "The crystal's structure or ground state is in some doubt; see the notes after the results.", "structure": {"cell": {"a": 5.634, "c": 8.651}, "sites": [["Eu", "4f", "1/3", "2/3", 0.0526], ["Ir", "2a", 0, 0, 0], ["Ga", "6h", 0.8406, 0.6812, 0.25]], "relaxed_in": "r²SCAN", "starting_structure": "a measured one from the Crystallography Open Database"}, "values": {"plasma_frequency_eV": 2.01, "rms_fermi_velocity_1e5_m_per_s": 1.86, "resistivity_times_mean_free_path_1e-16_ohm_m2": 25.3, "lowest_plasma_frequency_eV": 1.93, "highest_plasma_frequency_eV": 2.05, "resistivity_times_mean_free_path_along_best_axis_1e-16_ohm_m2": 24.1, "resistivity_times_mean_free_path_along_worst_axis_1e-16_ohm_m2": 27.9}, "ground_state": {"method": "r²SCAN", "program": "dft", "energy_above_hull_meV_per_atom": 0, "magnetic_order": "antiferromagnetic", "kind_of_order_is_decided_in_this_method": false}, "notes_on_the_results": {"notes": ["The plasma frequency is 2.05 eV in the ab plane and 1.93 along c, with a root mean square of 2.01. On their own k-mesh, these sums have 0.88 states per eV and atom at the Fermi level.", "The resistivity times λ is 24.1 × 10⁻¹⁶ Ω m² in the ab plane and 27.9 along c, with a harmonic mean of 25.3.", "The remaining notes are on the crystal's structure and ground state.", "The magnetic order is undecided, since the lowest states are too close to rank with confidence.", "Spin–orbit coupling takes the ground state's density of states at the Fermi level from 0.81 to 0.99 per eV per atom. So large a change may come from a sharp peak, and is then unreliable."]}, "run_times": {"this_property": ["r²SCAN single point with band energies, 8 runs (24 atoms, 300 k-points, spin-polarised): from 60 s (bands at 39 k-points) to 3.6 min (bands at 270 k-points) on 16 vCPUs (AMD EPYC), summing to 22 min.", "BoltzTraP2, band interpolation and Boltzmann transport, 4 runs (24 atoms, 56 bands): from 9 s (90 irreducible k-points) to 17 s (540 irreducible k-points) on 4 vCPUs (AMD EPYC), summing to 47 s.", "Together these used 6.0 vCPU-hours."]}}